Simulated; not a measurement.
{"formula": "CuIn2PS2", "space_group": "I-4m2", "property": "point defect", "of": {"defect": "interstitial H"}, "method": {"name": "HSE06 supercell at one k-point, with the atoms held where r²SCAN left them after a search in PBEsol, and corrected for its size", "program": "VASP 6.6.1, with our DFT code for the band gap and the permittivities, and pydefect 0.10.1 for the correction", "known_error": "Hydrogen's levels were 0.09 eV from measured ones on average in eight semiconductors."}, "notes": ["A shallow level's depth isn't the hybrid's own, since the model takes its mass and permittivity from the study in r²SCAN.", "The remaining notes are on the crystal's structure and ground state.", "r²SCAN puts Cu's and Ag's filled d levels too high, so such a compound's gap is typically 0.6 to 1.1 eV too narrow, and can close."], "caution": "Some of these results are doubtful; see the notes after them.", "structure": {"cell": {"a": 4.039, "c": 16.707}, "sites": [["Cu", "2a", 0, 0, 0], ["In", "4e", 0, 0, 0.3409], ["P", "2c", 0, 0.5, 0.25], ["S", "4f", 0, 0.5, 0.5699]], "relaxed_in": "r²SCAN", "starting_structure": "a calculated one, made by putting other elements into a structure from the Materials Project or the Crystallography Open Database and relaxing it with the learned potential PET-OMat"}, "values": {"host_band_gap_eV": 0.98, "stable_charges": [1, 0], "transition_levels": [{"charges": "+1/0", "above_valence_band_eV": 0.97, "below_conduction_band_eV": 0.01, "kind": "shallow donor"}]}, "ground_state": {"method": "r²SCAN", "program": "our DFT code", "energy_above_hull_meV_per_atom": 16, "magnetic_order": "none"}, "notes_on_the_results": {"notes": ["Charges from +1 to −1 were calculated, in a supercell of 54 atoms whose images lie 12.0 Å apart. There, at one mean-value k-point, away from Γ, VASP relaxed eleven defect structures with PBEsol, and then, with r²SCAN, the best at each charge that the defect held. A relaxation stops, often at its first step in the second functional, once it is predicted to gain under 4 meV more in the first or 8 meV in the second, and that gain is counted. One that runs out of steps may have up to 50 meV left. The size correction (after Kumagai and Oba) uses a static permittivity of 11.1 to 11.8 by axis, from our DFT code's perturbation theory with r²SCAN. That functional gives this crystal a direct gap of only 0.22 eV, so the permittivity is a rough one, from a coarse k-mesh that avoids the points of high symmetry.", "VASP then ran HSE06 on three of the defect's structures and on the perfect cell, with the atoms held. Those are the states that were stable in r²SCAN or might become so, and the hybrid hasn't tested any other charge. The valence-band top is the perfect cell's highest level, moved by r²SCAN's step from its k-point to the true top, and the gap of 1.0 eV is HSE06's by our DFT code.", "As the Fermi level rises through the gap, the defect's charge goes from +1 to 0. (+1/0) is shallow: no deeper state of its electron was found, and a hydrogen-like model with a calculated band mass of 0.11 free-electron masses binds it by roughly 0.011 eV. No negative state was found to be stable in the gap (though the crossing (+1/−1) lies only 0.29 eV inside the conduction band).", "Counting from the valence-band top, the study from r²SCAN's energies, in the same gap, has (+1/0) shallow, about 0.011 eV from the conduction-band bottom by a hydrogen-like model.", "At a charge of +1, it has 1 S at 1.39 Å.", "In HSE06 some of the charge is in a band at a charge of 0, so that state is left out.", "These further numbers aren't settled. A state at a charge of 0 isn't counted, since some of the charge is in a band. If it is counted, then by HSE06's own states, at +1, 0 and −1, (+1/0) lies 0.79 eV inside the conduction band. The energy of so spread an electron depends on the cell. At its one k-point, the perfect crystal's lowest empty level lies 1.03 eV above the conduction-band bottom, and the electron gains up to 0.11 eV by exchange with itself.", "Only its likeliest places were calculated, so a lower one may have been missed. With so narrow a gap in r²SCAN the bands are far from parabolic, so the band mass is rough, and so is a shallow level's depth. Only the nearest neighbours are listed, so longer bonds may be left out."]}, "run_times": {"this_property": ["Our DFT code, r²SCAN single point (6 atoms, 64 k-points): 7 s on 4 vCPUs (AMD EPYC).", "Our DFT code, HSE06 single point with band energies, 2 runs (6 atoms, 147 k-points): 39 s (bands at 1 k-point) and 53 s (bands at 3 k-points) on 16 vCPUs (AMD EPYC).", "Our DFT code, HSE06 single point (6 atoms, 147 k-points): 48 s on 16 vCPUs (Intel Xeon).", "Our DFT code, r²SCAN single point with band energies (6 atoms, 147 k-points, bands at 4 k-points): 7 s on 4 vCPUs (AMD EPYC).", "Our DFT code, r²SCAN DFPT permittivity and Born charges with their ground state (6 atoms, 64 k-points): 2.6 min on 4 vCPUs (AMD EPYC).", "Our DFT code, r²SCAN DFPT Γ-point phonons with their ground state (6 atoms, 64 k-points): 11 min on 4 vCPUs (AMD EPYC).", "pydefect, finite-size charge corrections, 13 runs: 2 to 3 s each on 4 vCPUs, summing to 27 s.", "Its runs, timed or not, include those on the perfect crystal, and the semilocal search for the defect's structures."]}}